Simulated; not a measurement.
{"formula": "NaCaIrH6", "space_group": "F-43m", "property": "Mössbauer parameters", "of": {"nucleus": "193Ir"}, "method": {"name": "r²SCAN", "program": "dft", "known_error": "In our tests its isomer shifts missed 7 measured ones by 0.12 mm/s on average, of a range of 2.5, but none was in an alloy."}, "notes": ["The parameters are for atoms at rest. They are calculated with harder PAW data than usual. Velocities are for the γ ray of 73 keV.", "The isomer shift is against Ir metal, from the density at the nucleus by a straight line that is fitted to the measured shifts of 7 sites. So few sites make the known error itself unsure, and five of them are complex ions, which we calculated in salts of our own choice.", "The line was fitted to shifts from −2.26 to +0.26 mm/s, so one outside that range may be further off.", "The values leave out spin–orbit coupling.", "The remaining notes are on the crystal's structure and ground state.", "The gap in r²SCAN is typically 20 to 30% too narrow, by our tests.", "With spin–orbit coupling a gap in r²SCAN is usually too narrow, so it needn't be nearer the real one than the gap without."], "values": {"sites": {"Ir": {"isomer_shift_mm_per_s": 0.5, "quadrupole_splitting_mm_per_s": 0}}}, "structure": {"cell": {"a": 7.175}, "sites": [["Na", "4a", 0, 0, 0], ["Ca", "4b", 0.5, 0.5, 0.5], ["Ir", "4c", 0.25, 0.25, 0.25], ["H", "24g", 0.0177, 0.25, 0.25]], "relaxed_in": "r²SCAN", "starting_structure": "a calculated one from the Materials Project"}, "ground_state": {"method": "r²SCAN", "program": "dft", "energy_above_hull_meV_per_atom": 0, "magnetic_order": "none"}, "notes_on_the_results": {"notes": ["By Löwdin's projections, Ir's d orbitals hold 8.07 electrons. These counts move charge from anions to cations, so they compare only between sites with like neighbours, and to about 0.03 electron."]}, "run_times": {"this_property": ["r²SCAN single point with electric field gradients (9 atoms, 432 k-points, 800 eV cutoff): 5 s on 4 vCPUs (AMD EPYC).", "r²SCAN single point (9 atoms, 432 k-points): 4 s on 4 vCPUs (AMD EPYC).", "Together these used 36 vCPU-seconds."]}}